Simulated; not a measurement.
{"formula": "YPd4ZnAl2", "space_group": "R-3m", "property": "Bader charges", "method": {"name": "r²SCAN, with Bader's analysis of the density", "program": "our DFT code", "known_error": "In our tests on over 100 crystals, our DFT code's and VASP's mean charges of an element differed by 0.01 e in the median, and by about 0.3 e at most, in perchlorates, where our DFT code's match a calculation with all the electrons."}, "notes": ["Sites are numbered by element in the order of the structure's list, and are given only where an element's atoms differ by 0.05 e or more.", "A Bader charge is not an oxidation state: in a salt it's usually smaller, and in an alloy it also counts how the atoms share the space.", "Our own script averages the atoms' charges, and gives any maximum of the density on a bond between two like atoms of a non-metal or metalloid to those atoms.", "Electrons between the atoms, as in an electride, count as an atom's unless the density has a maximum there."], "structure": {"cell": {"a": 4.264, "c": 25.373}, "sites": [["Y", "3a", 0, 0, 0], ["Pd", "6c", 0, 0, 0.1319], ["Pd", "6c", 0, 0, 0.4018], ["Zn", "3b", 0, 0, 0.5], ["Al", "6c", 0, 0, 0.2394]], "relaxed_in": "r²SCAN", "starting_structure": "a calculated one from the Alexandria database"}, "values": {"mean_charges_e": {"Y": 1.81, "Pd": -1.4, "Zn": 0.47, "Al": 1.67}, "charges_of_unlike_sites_e": {"Pd1": -1.03, "Pd2": -1.78}, "mean_basin_volumes_Å3": {"Y": 15.6, "Pd": 22.6, "Zn": 10.7, "Al": 8.1}}, "ground_state": {"method": "r²SCAN", "program": "our DFT code", "energy_above_hull_meV_per_atom": 68, "magnetic_order": "none"}, "run_times": {"this_property": ["Our DFT code, r²SCAN single point with Bader charges (8 atoms, 722 k-points): 23 s on 4 vCPUs (AMD EPYC)."]}}